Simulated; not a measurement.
{"formula": "CaNbSi2O7", "space_group": "C2", "property": "orbital make-up of the electronic states", "method": {"name": "r²SCAN, with Löwdin's projections of the states", "program": "our DFT code", "known_error": "In our tests on 61 crystals, our DFT code and VASP agreed within 0.05 eV on a centre and 1 point on a share nine times in ten, but another choice of orbitals often changes a share by 10 to 60% of itself, and typically moves a centre by 0.1 eV, or by 0.3 for an early metal's d and 0.7 for a metal's p."}, "notes": ["Our DFT code projects the states on free atoms' orbitals, made orthogonal by Löwdin's method, and our own script averages over energy, so counts and shares are approximate.", "A shell's centre is the mean energy of the middle 80% of its filled states, over all its element's atoms, and its marks are the means around their 10% and 90% points. Its count includes its share of the bonds, so a formally empty shell has one too.", "What a shell has below the lowest energy that is counted, as in the 2s bands of N, O and F, is left out, so its count can be short.", "Energies are from the valence-band top, and states are counted down to −12 eV. A shell may have gaps between its marks, so its centre is a mean and needn't be a level. Weight in a distant band can pull a mark far out, and the centre too.", "The shares of the highest filled and the lowest empty state are means over any states that are degenerate with them. Those within 0.3 eV can differ, since a flatter band nearby can outweigh that state.", "The rest of the states lies in shells that aren't named, such as most elements' outer s, or in no orbital, as between the atoms. Most metals' empty p shells aren't projected on, so their neighbours' counts and shares take in part of that weight.", "The empty d shell of Ca is projected on for the shares, and not for the counts.", "The d shell of Ca is wide enough to take in part of the neighbours' states, so its weight in the filled states can be too high.", "The remaining notes are on the crystal's structure and ground state.", "r²SCAN can choose the wrong magnetic order, or give one to a crystal that really has none."], "caution": "The crystal's structure or ground state is in some doubt; see the notes after the results.", "values": {"filled_shells": {"Nb 4d": {"electrons_per_atom": 2.8, "centre_eV": -5.16, "lower_mark_eV": -8.7, "upper_mark_eV": -0.1}, "Si 3p": {"electrons_per_atom": 0.9, "centre_eV": -7.54, "lower_mark_eV": -9.4, "upper_mark_eV": -5.3}, "O 2p": {"electrons_per_atom": 5.1, "centre_eV": -5.9, "lower_mark_eV": -8.8, "upper_mark_eV": -4.0}}, "shares_within_0.3_eV_of_the_valence_band_top_percent": {"Nb 4d": 75, "O 2p": 18, "Si 3p": 2, "Ca 3d": 1, "the rest": 4}, "shares_within_0.3_eV_of_the_conduction_band_bottom_percent": {"Nb 4d": 75, "O 2p": 16, "Si 3p": 3, "Ca 3d": 1, "the rest": 5}, "shares_of_the_highest_filled_state_percent": {"Nb 4d": 75, "O 2p": 19, "Si 3p": 2, "Ca 3d": 1, "the rest": 3}, "shares_of_the_lowest_empty_state_percent": {"Nb 4d": 76, "O 2p": 12, "Si 3p": 4, "Ca 3d": 1, "the rest": 7}, "other_spins_edge_below_the_valence_band_top_eV": 3.49, "other_spins_edge_above_the_conduction_band_bottom_eV": 0.5, "top_and_bottom_have_opposite_spins": false}, "structure": {"cell": {"a": 6.786, "b": 8.62, "c": 4.635, "beta": 100.37}, "sites": [["Ca", "2a", 0, 0, 0], ["Nb", "2a", 0, 0.6116, 0], ["Si", "4c", 0.2139, 0.2865, 0.4191], ["O", "2b", 0, 0.2257, 0.5], ["O", "4c", 0.126, 0.7954, 0.2796], ["O", "4c", 0.189, 0.4469, 0.2357], ["O", "4c", 0.2271, 0.6457, 0.7896]], "relaxed_in": "r²SCAN", "starting_structure": "a calculated one from the Open Quantum Materials Database"}, "ground_state": {"method": "r²SCAN", "program": "our DFT code", "energy_above_hull_meV_per_atom": 44, "magnetic_order": "ferromagnetic", "kind_of_order_is_decided_in_this_method": false}, "notes_on_the_results": {"notes": ["The remaining notes are on the crystal's structure and ground state.", "The magnetic order is undecided, since the lowest states are too close to rank with confidence.", "The gap depends on the order: in r²SCAN and on the same k-points, another state, with opposed spins and no net moment, has a gap that is 0.15 eV wider.", "Without a U, the gap in r²SCAN of a compound with moments on an open d shell can be several times too narrow."]}, "run_times": {"this_property": ["Our DFT code, r²SCAN single point with density of states, 2 runs (11 atoms, 252 k-points, 1,452-point k-mesh for the density of states, spin-polarised): 64 to 75 s each on 16 vCPUs (AMD EPYC).", "Of these, the runs added for the analysis of the shells (methods run: r²SCAN) used 20 vCPU-minutes.", "Of these, the runs added for the analysis of the band edges (methods run: r²SCAN) used 17 vCPU-minutes.", "A calculation may also rest on runs that weren't added for it."]}}